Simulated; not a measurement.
{"formula": "C12H19CuN5O2S", "space_group": "P-1", "property": "refractive index and optical absorption", "method": {"name": "r²SCAN+rVV10 by independent particles, moved to HSE06's gap, without excitons, local fields, phonons or spin–orbit coupling", "program": "dft", "known_error": "We have no test on magnets, and in our tests on 54 other crystals with direct gaps over 1.2 eV, it missed the refractive index measured below the gap by 3% on average."}, "notes": ["The onsets share the error of HSE06's gap. In our tests on nine magnetic oxides of copper, HSE06's gap was always wider than the measured one, by 1.4 eV on average.", "Coordinates of k are in the reciprocal axes of the conventional cell.", "The remaining notes are on the crystal's structure and ground state.", "Without a U, the gap in r²SCAN+rVV10 of a compound with moments on an open d shell can be several times too narrow.", "r²SCAN+rVV10 can choose the wrong magnetic order, or give one to a crystal that really has none."], "caution": "Some of these results are doubtful; see the notes after them.", "structure": {"cell": {"a": 6.876, "b": 7.671, "c": 13.962, "alpha": 88.83, "beta": 97.04, "gamma": 100.88}, "sites": [["Cu", "2i", 0.102, 0.3895, 0.3088], ["C", "2i", 0.0048, 0.6637, 0.1654], ["C", "2i", 0.1586, 0.6447, 0.8598], ["C", "2i", 0.1912, 0.8237, 0.8158], ["C", "2i", 0.2188, 0.7513, 0.2018], ["C", "2i", 0.2302, 0.4456, 0.5044], ["C", "2i", 0.2605, 0.7853, 0.3102], ["C", "2i", 0.2528, 0.2259, 0.1348], ["C", "2i", 0.2684, 0.6188, 0.458], ["C", "2i", 0.2743, 0.4156, 0.6096], ["C", "2i", 0.2717, 0.6208, 0.9556], ["C", "2i", 0.3161, 0.9813, 0.8667], ["C", "2i", 0.3587, 0.7818, 0.5153], ["O", "2i", 0.1049, 0.1533, 0.4709], ["O", "2i", 0.1157, 0.9796, 0.68], ["N", "2i", 0.0358, 0.5232, 0.8093], ["N", "2i", 0.0987, 0.8254, 0.7296], ["N", "2i", 0.1496, 0.3163, 0.4435], ["N", "2i", 0.165, 0.1867, 0.0584], ["N", "2i", 0.224, 0.6218, 0.365], ["H", "2i", 0.0318, 0.9418, 0.6145], ["H", "2i", 0.0253, 0.3156, 0.9122], ["H", "2i", 0.0982, 0.2711, 0.8004], ["H", "2i", 0.1665, 0.8757, 0.3307], ["H", "2i", 0.2043, 0.5003, 0.6514], ["H", "2i", 0.2496, 0.8798, 0.166], ["H", "2i", 0.2636, 0.7297, 1.0032], ["H", "2i", 0.2172, 0.4945, 0.9891], ["H", "2i", 0.2191, 0.2774, 0.6265], ["H", "2i", 0.2758, 0.8881, 0.4953], ["H", "2i", 0.2353, 0.0282, 0.9211], ["H", "2i", 0.3214, 0.6706, 0.1798], ["H", "2i", 0.3619, 0.7591, 0.5926], ["H", "2i", 0.3538, 0.0878, 0.8157], ["H", "2i", 0.4158, 0.8536, 0.3283], ["H", "2i", 0.4296, 0.6286, 0.9477], ["H", "2i", 0.4343, 0.4476, 0.6336], ["H", "2i", 0.4535, 0.9482, 0.9039], ["H", "2i", 0.5126, 0.8284, 0.4999], ["S", "2i", 0.374, 0.282, 0.2418]], "relaxed_in": "r²SCAN+rVV10", "starting_structure": "a measured one from the Crystallography Open Database"}, "values": {"refractive_index_at_long_wavelengths": 1.79, "electronic_permittivity": 3.21, "refractive_index_at_589_nm": 1.85, "refractive_index_at_589_nm_by_polarisation": {"at 20° from a": 1.66, "at 23° from b": 1.9, "at 31° from c": 1.97}, "birefringence_at_long_wavelengths": 0.286, "birefringence_at_589_nm": 0.308, "abbe_number": 17, "onset_of_direct_absorption_at_1_per_μm_eV": 2.98, "onset_above_band_gap_eV": 0.0, "onset_of_direct_absorption_at_10_per_μm_eV": 4.0, "direct_absorption_at_589_nm_per_μm": 0, "efficiency_of_an_ideal_solar_cell_0.5_μm_thick_by_direct_absorption_percent": 1.3}, "ground_state": {"method": "r²SCAN+rVV10", "program": "dft", "energy_above_hull_meV_per_atom": 261, "magnetic_order": "antiferromagnetic", "kind_of_order_is_decided_in_this_method": false}, "notes_on_the_results": {"notes": ["Every transition is moved up by 1.57 eV, which makes the least direct gap 2.98 eV, as in HSE06. That is also its band gap.", "The transition across r²SCAN+rVV10's least direct gap, at the zone-boundary point k = (0, 0.5, 0), is forbidden or nearly so: its Kane energy 2|p|²/m is under 0.01 eV. No transition at that point up to 3.0 eV higher has a mean Kane energy of 1 eV.", "Some polarisation reaches 1 per μm at 2.98 eV, but from 3.37 to 3.64 eV none does, and only at 3.90 eV do they all. The first polarisation lies at 46° from b and the last at 34° from a, 53° apart. In between, the strongest absorption falls back to 0.00 per μm, at 3.10 eV.", "Up to 10 eV, the mean ε₂, smoothed by 0.1 eV, has 5 peaks, of which the lowest in energy and the most prominent are 4.2 at 4.5 eV, 1.4 at 6.3 eV, 2.9 at 7.2 eV and 1.5 at 9.0 eV.", "Sunlight (AM1.5G) offers 2.0 mA/cm² above the band gap of 2.98 eV, of which a film 500 nm thick on a mirror, with no reflection at its front, absorbs 0.5. With only the radiative loss of a perfect absorber with that gap, a film's efficiency would be 1.3%. That is as uncertain as the absorption near the edge.", "The shift exceeds the gap that it corrects, so the strength of the absorption near the edge is uncertain. Where that absorption is strong, the index is uncertain too, even at long wavelengths. In a magnet one shift for all transitions is crude, and those within an ion's own shell, which colour many such crystals, are missing. Local fields, which are strong in a molecule or a molecular ion, would lower the index most along its bonds, and can halve the birefringence, though they hardly changed a carbonate's.", "A weaker band lies below the main absorption, and the onset at 1 per μm may be either's.", "The remaining notes are on the crystal's structure and ground state.", "Its volume ends 8% smaller than in the measured structure from which it began. The calculation leaves out thermal and zero-point expansion.", "The magnetic order is undecided, since the lowest states are too close to rank with confidence.", "The gap depends on the order: in r²SCAN+rVV10 and on the same k-points, another state, with a net moment of 1.0 μB per formula unit, has a gap that is 0.06 eV narrower."]}, "run_times": {"this_property": ["HSE06 single point with band energies (80 atoms, 12 k-points, bands at 7 k-points, spin-polarised): 4.8 min on 32 vCPUs (Intel Xeon).", "r²SCAN+rVV10 single point with independent-particle optics (80 atoms, 60 k-points, 30-point k-mesh for the optics, 311 bands, k·p interpolation between the k-points, spin-polarised): 6.8 min on 16 vCPUs (Intel Xeon).", "r²SCAN+rVV10 single point with independent-particle optics (80 atoms, 60 k-points, 1 k-point for the optics, 94 empty bands, spin-polarised): 10 min on 16 vCPUs (Intel Xeon).", "Together these used 7.1 vCPU-hours."]}}